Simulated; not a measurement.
{"property": "capture of carriers at a defect's level", "host": "β-Si₃N₄", "formula": "Si3N4", "space_group": "P6_3/m", "defect": "C on a site of Si next to an interstitial O", "symbol": "C_Si–O_i", "level": "(-2/-3)", "series": ["Capture at the levels of C_Si–O_i in β-Si₃N₄", "Capture at the (-2/-3) level of C_Si in β-Si₃N₄, alone and with a neighbouring defect", "Capture at the (-2/-3) level of O_i in β-Si₃N₄, alone and with a neighbouring defect"], "method": "Every value is calculated by DFT, and not measured, in our plane-wave PAW DFT code. Each is under its method's name: the screened hybrid HSE06; DD-r²SCAN, which is r²SCAN with a share of 1/ε∞ = 0.248 of unscreened exact exchange; the middle-range hybrid HISS; or plain r²SCAN, whose gap is too narrow. The cell has 168 sites, on r²SCAN's lattice, with one mean-value k-point and smooth cutoffs centred on 510 eV (HSE06 and HISS) and 540 eV (DD-r²SCAN and r²SCAN). Each charge's start came from a search of many sites, shapes and spins in r²SCAN and HSE06, on an earlier build. HSE06 relaxed those starts. To find two states that a downhill path joins, one charge's structure is then given the other charge and relaxed. Each method relaxed both states at those spins, and followed each along the line through the minima, with closed shells kept unpolarised. Lower electronic states were searched for at both minima's structures, and not at the other points. The points take a looser SCF tolerance than the default, which moved a test's energy by under 0.2 meV. Where the carrier leaves its orbital on the defect, the difference of the two curves is extended as a straight line. Levels have Kumagai and Oba's correction (Phys. Rev. B 89, 195205), and count from that method's own band edges. The ions beyond the cell are added, as a second vibration that a point charge displaces, to the relaxation energies, Huang–Rhys factors, light, barriers and cross-sections. Cross-sections follow Alkauskas, Yan and Van de Walle (Phys. Rev. B 90, 075202), on each method's anharmonic curves. All take HSE06's electron–phonon coupling with the bands within 26 meV of the edge, uncorrected for the cell's charge, and a point charge's Sommerfeld factor at HSE06's harmonic mean mass. That analysis is by our own code. There is no spin–orbit coupling, dispersion term, vibrational entropy or narrowing of the gap by vibrations.", "lab_check": {"result": "This kind missed most of the marks that were set before it was compared with measurements. Only its levels passed. The figures are HSE06's, mostly for Si, Ge and GaN, and no gate oxide or silicon nitride was checked.", "levels": "Passed in HSE06 and DD-r²SCAN, and missed in the other two. 55 of 57 were found, and missed by 0.13 eV on average (10% of the gap), and by up to 0.67. DD-r²SCAN's missed by 0.13, HISS's by 0.18 and r²SCAN's by 0.28. Differences within a host missed by 0.14 eV, which is 90% of their mean size, though those over 0.2 eV had the right sign in 93% of pairs. The only three in oxides (Ga₂O₃ and ZnO) were all about 0.4 eV too shallow (34 to 71% of their depth). HSE06's gaps of GaN and AlN are 8% too narrow, and the other hybrids' 5 to 16% too wide. Oxides' gaps may be further off.", "relaxation_energies": "Missed. 20 were too large by 0.17 eV on average (53% of the measured mean), as an offset and not a factor, and the other hybrids' were larger still. In GaN about 0.07 eV of that comes from how the measured ones are defined. Changes within a host were good to 28%, and those over 0.1 eV had the right sign in 96% of pairs. Ten phonon energies were 37% too low, largely as they leave out the ions beyond the cell.", "light": "Missed. All 16 energies were too low, by 0.45 eV on average (17%; DD-r²SCAN's missed by 12% and HISS's by 11%) and by up to 1.3 in ZnO, though changes over 0.2 eV within a host all had the right sign. Ten widths in GaN were within 11% on average, but their order was unreliable.", "cross_sections": "Missed badly. 30 of 44 got a value. The 16 that release under three times their relaxation energy were off by a median factor of 10, and by up to 10⁵. The other 14 were off by a median factor of about 6,000, and by up to 10¹⁰ or more, nearly all too low, as were all 7 at attractive centres.", "barriers": "Missed. The cross-sections' own had a value for only 11, which missed by 0.02 eV on average, or as much as their size. Of the 16 classical barriers on the curves, 8 were under 0.1 eV, and the rest were 0.12 to 2.3 eV. So a high barrier or a small cross-section here doesn't show that the real capture is slow."}, "known_error": "A random sample, of 69 levels of 25 defects, was repeated in HSE06 in a cell about twice as large, at one k-point. In gaps over 2 eV the levels moved by 0.3% of the gap on average, the relaxation energies by 1.5% of their mean and the barriers by 5% of theirs. In narrower gaps those were 1.3%, 7% and 27%, the last mostly in a few cases. Cross-sections typically moved under twofold, but at worst by over 10⁵ (in Ge). By the later, fuller set of those repeats, about one in nine distances between the minima, and one in seven Huang–Rhys factors, moved by 10% or more. Searching 26 crossings in all coordinates changed their barriers by about 20% of their mean, and lowered 5 by over 0.1 eV. In a small cell, VASP's HSE06 repeated 172 sums of the two relaxation energies to 0.3% of their mean in the wider gaps, and to 0.5% in the narrower. In one more it ended in another electronic state, and was 55% higher. A barrier that rests on an extended curve is rough. Searching 61 defects again, with three times the random moves, found a lower state at 7 of their 183 stable charges (4%).", "definitions": "Q is the mass-weighted distance along the straight line from the higher charge's minimum (x = 0) to the lower's (x = 1). A charge's relaxation energy is its energy at the other's structure above its own minimum. Its phonon energy is from the cell's curvature along Q about that minimum, and its Huang–Rhys factor counts the phonons in its relaxation. A barrier on the curves is the least classical energy at which the two states meet, with the carrier at its band's edge. Tunnelling or a crossing off the line can make a real activation energy far lower, and a repulsive centre's field adds to it. Marcus's is (released − λ)²/4λ, for the mean relaxation energy λ, where the two are within twofold. A capture is inverted if it releases more than the final charge's relaxation energy. Light's energies are vertical ones, between the level and that band's edge. They're given where they lie in the gap and both charges keep the carrier on the defect, and don't show that it glows. A width is at half height, for a Gaussian. It takes one vibration along the line for all those in the cell, and so is narrower than they would give wherever soft and stiff ones both take part. A cross-section is for direct capture by many phonons alone, into one final structure, and is the coefficient over √(3kT/m), with the density-of-states mass. It leaves out capture through excited or hydrogen-like states, other vibrations, Auger capture and light, so a real one can be far larger. The carrier is taken to be in its band, though many oxides trap holes by themselves. A host's atom between the sites, with an empty site beside it, has sometimes just swung aside by about 1 Å, with its bonds whole. A small v is a vacancy.", "notes_with_values_in_HSE06_unless_they_name_another_method": ["Some of these results are doubtful; see the notes after them."], "band_gap_eV": {"HSE06": 5.77, "DD-r²SCAN": 6.95, "HISS": 6.62, "r²SCAN": 4.99}, "level_above_valence_band_eV": {"HSE06": 5.58, "DD-r²SCAN": 6.14, "HISS": 6.18, "r²SCAN": 4.88}, "distance_between_the_minima_u½Å": {"HSE06": 1.68, "DD-r²SCAN": 1.64, "HISS": 1.65, "r²SCAN": 1.61}, "longest_move_of_an_atom_Å": {"HSE06": 0.28, "DD-r²SCAN": 0.27, "HISS": 0.27, "r²SCAN": 0.28}, "part_of_each_relaxation_energy_from_ions_beyond_the_cell_eV": 0.21, "states": [{"charge": -2, "net_spin_μB": 0, "structure_in_HSE06": "One O lies between the sites, with 1 C at 1.21 Å, 6 N at 2.24 to 2.89 Å and 3 Si at 2.75 to 2.87 Å. One C lies between the sites, with 1 O at 1.21 Å and 2 N at 1.42 to 1.43 Å. A 4-fold site of Si is empty, 2.47 Å from the O and 1.45 Å from the C. Those two atoms are 1.21 Å apart.", "relaxation_energy_eV": {"HSE06": 1.65, "DD-r²SCAN": 1.76, "HISS": 1.75, "r²SCAN": 1.62}, "phonon_energy_meV": {"HSE06": 65, "DD-r²SCAN": 70, "HISS": 69, "r²SCAN": 68}, "Huang_Rhys_factor": {"HSE06": 24.0, "DD-r²SCAN": 24.0, "HISS": 24.0, "r²SCAN": 22.0}}, {"charge": -3, "net_spin_μB": 1, "structure_in_HSE06": "One O lies between the sites, with 1 C at 1.26 Å, 7 N at 2.32 to 2.88 Å and 4 Si at 2.64 to 2.93 Å. One C lies between the sites, with 1 O at 1.26 Å, 2 N at 1.48 Å and 1 Si at 2.16 Å. A 4-fold site of Si is empty, 2.59 Å from the O and 1.64 Å from the C. Those two atoms are 1.26 Å apart. Only an atom's twelve nearest neighbours are counted, and others may be as near as the last.", "relaxation_energy_eV": {"HSE06": 0.94, "DD-r²SCAN": 1.04, "HISS": 1.04, "r²SCAN": 0.88}, "phonon_energy_meV": {"HSE06": 56, "DD-r²SCAN": 61, "HISS": 60, "r²SCAN": 59}, "Huang_Rhys_factor": {"HSE06": 15.0, "DD-r²SCAN": 15.0, "HISS": 15.0, "r²SCAN": 13.0}}], "electron_capture": {"reaction": "C_Si–O_i(-2) + e⁻ → C_Si–O_i(-3)", "centre": "repulsive", "energy_released_eV": {"HSE06": 0.18, "DD-r²SCAN": 0.82, "HISS": 0.44, "r²SCAN": 0.11}, "barrier_on_the_curves_eV": {"DD-r²SCAN": 0.02}, "Marcus's_barrier_eV": {"HSE06": 0.24, "DD-r²SCAN": 0.06, "HISS": 0.16, "r²SCAN": 0.26}, "absorbed_light_that_frees_the_carrier_eV": {"HSE06": 1.84, "DD-r²SCAN": 2.57, "HISS": 2.19, "r²SCAN": 1.73}, "doubts_on_the_cross_section": "A point charge overstates the repulsion of so heavy or weakly screened a carrier.", "direct_multiphonon_cross_section_at_300_K_cm²": {"HSE06": 3.8e-22, "DD-r²SCAN": 5.2e-19, "HISS": 1.3e-20, "r²SCAN": 1e-22}, "its_range_among_the_hybrids_in_decades": 3.1, "in_HSE06": {"coupling_eV_per_u½Å": 0.12, "coupling_taken_at": "C_Si–O_i(-3)", "Sommerfeld_factor_at_300_K": 1.1e-05, "coefficient_at_300_K_cm³_per_s": 5.3e-15, "cross_section_cm²": {"150 K": 1.4e-24, "450 K": 9.7e-21}, "its_activation_energy_near_300_K_eV": 0.22}}, "hole_capture": {"reaction": "C_Si–O_i(-3) + h⁺ → C_Si–O_i(-2)", "centre": "attractive", "energy_released_eV": {"HSE06": 5.58, "DD-r²SCAN": 6.14, "HISS": 6.18, "r²SCAN": 4.88}, "barrier_rests_on_an_extended_curve_in": "HSE06, DD-r²SCAN, HISS and r²SCAN", "barrier_on_the_curves_eV": {"HSE06": "over 2.5", "DD-r²SCAN": "over 2.5", "HISS": "over 2.5"}, "Marcus's_barrier_eV": {"HSE06": "over 2.5", "DD-r²SCAN": "over 2.5", "HISS": "over 2.5", "r²SCAN": "over 2.5"}, "emitted_light_eV": {"HSE06": 3.93, "DD-r²SCAN": 4.38, "HISS": 4.43, "r²SCAN": 3.26}, "its_width_at_0_K_eV": {"HSE06": 0.86, "DD-r²SCAN": 0.9, "HISS": 0.9, "r²SCAN": 0.85}, "doubts_on_the_cross_section": "In HSE06 the capture releases over three times its relaxation energy, where one vibration gives far too little, and other routes usually take over. An attractive centre often captures much faster through its hydrogen-like states.", "direct_multiphonon_cross_section_at_300_K_cm²": {"HSE06": "under 1e-24", "DD-r²SCAN": "under 1e-24", "HISS": "under 1e-24", "r²SCAN": "under 1e-24"}, "in_HSE06": {"coupling_eV_per_u½Å": 0.03, "coupling_taken_at": "C_Si–O_i(-2)", "Sommerfeld_factor_at_300_K": 62.0}}, "agreement_between_methods": {"the_level_lies": {"in the gap's upper half": "HSE06, DD-r²SCAN, HISS and r²SCAN"}, "the_lower_barrier_on_the_curves_is": {"the electron's": "HSE06, DD-r²SCAN, HISS and r²SCAN"}, "the_electron's_capture_is": {"not inverted": "HSE06, DD-r²SCAN, HISS and r²SCAN"}, "the_hole's_capture_is": {"inverted": "HSE06, DD-r²SCAN, HISS and r²SCAN"}, "range_of_λ_among_the_hybrids_as_percent_of_its_mean": 7}, "atoms_in_HSE06": {"orbital_that_takes_the_carrier": "By Löwdin's projections at x = 0.5 and one k-point, which can make like atoms differ, it has 39% on C1 (mostly p), 19% on O1 (mostly p), 6% on Si2 (mostly p) and 6% on Si1 (mostly p), and 3% on the half of the atoms that is furthest from the defect.", "bonds_and_near_distances_that_change_most_Å_from_-2_to_-3": ["Si1–C1 2.481 → 2.156", "N1–C1 1.418 → 1.480", "Si2–N2 1.789 → 1.730", "Si1–N5 1.698 → 1.750", "O1–C1 1.212 → 1.263", "N2–C1 1.429 → 1.476"], "columns": "atom | place at x = 0, in Å from the defect's middle | move to x = 1, in Å | moments at x = 0 and 1, in μB | Bader charges likewise", "nearest_atoms": ["O1 | -1.03 0.60 -0.15 | -0.15 -0.04 0.14 | 0.00 0.20 | -1.27 -1.28", "C1 | -0.14 -0.10 0.29 | -0.15 -0.09 0.21 | 0.00 0.33 | 1.79 1.26", "N1 | 0.77 0.40 1.25 | 0.03 -0.01 0.04 | 0.00 0.05 | -1.87 -1.93", "N2 | -0.24 -1.49 0.00 | 0.03 -0.05 -0.08 | 0.00 0.08 | -1.89 -1.95", "N3 | 2.65 -1.62 -0.11 | 0.01 -0.01 -0.01 | 0.00 0.00 | -2.31 -2.30", "N4 | 1.27 0.58 -1.72 | 0.02 0.00 -0.03 | 0.00 0.00 | -2.29 -2.30", "Si1 | -1.09 -2.12 1.38 | 0.04 0.09 -0.03 | 0.00 0.10 | 3.19 3.16", "Si2 | -1.00 -1.97 -1.54 | 0.02 0.00 -0.02 | 0.00 0.04 | 3.17 3.17", "N5 | -1.26 -3.81 1.32 | 0.01 0.04 0.02 | 0.00 0.00 | -2.40 -2.40"]}, "curves_in_HSE06": {"columns": "x | Q in u½Å | the cell's energy in eV above its own minimum, of C_Si–O_i(-2) | of C_Si–O_i(-3). Brackets mark a point that the curve leaves out, as one charge's electrons are changing their state there or before it, and a dash one that wasn't obtained.", "points": ["-1.37 | -2.31 | 2.584 | –", "-1.00 | -1.68 | 1.391 | (2.562)", "-0.65 | -1.09 | 0.595 | (1.728)", "-0.31 | -0.52 | 0.138 | (1.144)", "0.00 | 0.00 | 0.000 | 0.732", "0.25 | 0.42 | 0.091 | 0.454", "0.50 | 0.84 | 0.364 | 0.224", "0.75 | 1.26 | 0.818 | 0.062", "1.00 | 1.68 | 1.447 | 0.000", "1.39 | 2.33 | 2.733 | 0.177", "1.70 | 2.86 | 4.015 | 0.620", "2.03 | 3.41 | 5.486 | 1.413"]}, "host_crystal": {"primitive_cell_Å": ["0.0000 0.0000 -2.9061", "3.8027 -6.5865 0.0000", "-7.6055 0.0000 0.0000"], "supercell_matrix": [[0, 2, 1], [0, 1, -1], [-4, -1, 0]], "nearest_image_Å": 13.2, "means_over_directions_in_r²SCAN": {"optical_permittivity": 4.02, "static_permittivity": 7.75, "mean_longitudinal_optical_phonon_meV": 130}, "masses_of_one_band_and_valley_in_HSE06": {"electron": {"density_of_states": 0.71, "harmonic_mean": 0.47}, "hole": {"density_of_states": 1.0, "harmonic_mean": 0.96}}}, "notes_on_the_results": {"notes_with_values_in_HSE06_unless_they_name_another_method": ["In C_Si–O_i(-2), C has left its site.", "In C_Si–O_i(-3), C has left its site.", "C_Si–O_i(-3) is never the lowest charge (a negative U), by at least 0.34 eV: -2 and -4 are equal at 5.24 eV from the valence band's edge.", "In the search for starts this pair at -3 lay above its separated parts at every Fermi level, so there it isn't bound, and would last only while they can't move."]}, "run_times": ["HSE06 relaxation and search for lower electronic states in our DFT code, 3 runs (169 atoms): 19 to 27 s each on one H100.", "HSE06 in our DFT code: both charges' relaxations, the points of both curves, and the searches for lower electronic states (169 atoms): 135 s on one H100.", "HSE06 relaxation of the perfect supercell, and band edges in the primitive cell, in our DFT code (168 atoms): 12 s on one H200.", "HSE06 electron–phonon couplings with the band edges in our DFT code (169 atoms): 117 s on one H100.", "DD-r²SCAN in our DFT code: both charges' relaxations, the points of both curves, and the searches for lower electronic states (169 atoms): 174 s on one H100.", "DD-r²SCAN relaxation of the perfect supercell, and band edges in the primitive cell, in our DFT code (168 atoms): 16 s on one H200.", "HISS in our DFT code: both charges' relaxations, the points of both curves, and the searches for lower electronic states (169 atoms): 204 s on one H100.", "HISS relaxation of the perfect supercell, and band edges in the primitive cell, in our DFT code (168 atoms): 27 s on one H200.", "r²SCAN in our DFT code: both charges' relaxations, the points of both curves, and the searches for lower electronic states (169 atoms): 550 s on 32 vCPUs (Intel Xeon 6975P-C).", "r²SCAN relaxation of the perfect supercell, and band edges in the primitive cell, in our DFT code (168 atoms): 9 s on 32 vCPUs (AMD EPYC)."]}